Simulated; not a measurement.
{"formula": "Fe(N2H5)2(SO4)2", "space_group": "P-1", "property": "refractive index and optical absorption", "method": {"name": "r²SCAN+U+rVV10 by independent particles, moved to HSE06's gap, without excitons, local fields, phonons or spin–orbit coupling", "program": "dft", "known_error": "We have no test on magnets, and in our tests on 54 other crystals with direct gaps over 1.2 eV, it missed the refractive index measured below the gap by 3% on average."}, "notes": ["In a magnet one shift for all transitions is crude, and those within an ion's own shell, which colour many such crystals, are missing. Local fields would lower the index and the absorption most for light polarised perpendicular to its chains.", "The onsets share the error of HSE06's gap. In our tests on 44 magnetic insulators of 3d metals, HSE06 missed the measured gap, mostly an edge of absorption, by 0.7 eV on average, and was usually too wide.", "The remaining notes are on the crystal's structure and ground state.", "In our tests on oxides, the gap in r²SCAN with a U missed measured ones by 0.5 eV on average, and was about as often too wide as too narrow.", "r²SCAN+U+rVV10 can choose the wrong magnetic order, or give one to a crystal that really has none."], "caution": "Some of these results are doubtful; see the notes after them.", "values": {"refractive_index_at_long_wavelengths": 1.64, "electronic_permittivity": 2.7, "refractive_index_at_589_nm": 1.66, "refractive_index_at_589_nm_by_polarisation": {"at 28° from c": 1.64, "at 45° from b": 1.66, "at 34° from a": 1.66}, "birefringence_at_long_wavelengths": 0.018, "birefringence_at_589_nm": 0.019, "abbe_number": 66, "onset_of_direct_absorption_at_1_per_μm_eV": 5.65, "onset_above_band_gap_eV": 1.43, "onset_of_direct_absorption_at_10_per_μm_eV": 6.28, "direct_absorption_at_589_nm_per_μm": 0, "efficiency_of_an_ideal_solar_cell_0.5_μm_thick_by_direct_absorption_percent": 0.0}, "structure": {"cell": {"a": 5.353, "b": 5.735, "c": 7.339, "alpha": 93.1, "beta": 105.19, "gamma": 99.14}, "sites": [["Fe", "1a", 0, 0, 0], ["N", "2i", 0.0661, 0.8288, 0.2617], ["N", "2i", 0.2573, 0.6737, 0.2873], ["H", "2i", 0.1053, 0.274, 0.7304], ["H", "2i", 0.1271, 0.9434, 0.3826], ["H", "2i", 0.2064, 0.5451, 0.1752], ["H", "2i", 0.2751, 0.5969, 0.4144], ["H", "2i", 0.4351, 0.7776, 0.2903], ["S", "2i", 0.3656, 0.7455, 0.7799], ["O", "2i", 0.178, 0.7244, 0.8984], ["O", "2i", 0.3052, 0.5267, 0.6477], ["O", "2i", 0.3411, 0.9534, 0.6708], ["O", "2i", 0.3618, 0.2338, 0.095]], "relaxed_in": "r²SCAN+U+rVV10 (U = 2.5 eV on Fe)", "starting_structure": "a measured one from the Crystallography Open Database"}, "ground_state": {"method": "r²SCAN+U+rVV10", "program": "dft", "energy_above_hull_meV_per_atom": 88, "magnetic_order": "antiferromagnetic"}, "notes_on_the_results": {"notes": ["Every transition is moved up by 0.64 eV, which makes the least direct gap 4.23 eV, as in HSE06. That is also its band gap, to within 0.02 eV.", "The transition across r²SCAN+U+rVV10's least direct gap is forbidden or nearly so: its Kane energy 2|p|²/m is under 0.01 eV. No transition at that point up to 3.0 eV higher has a mean Kane energy of 1 eV.", "Direct absorption that is under 1 per μm, but can still matter in a thick piece, begins at the least direct gap of 4.23 eV.", "Some polarisation reaches 1 per μm at 5.25 eV, but from 5.27 to 5.55 eV none does, and only at 6.14 eV do they all. The first polarisation lies along a and the last at 27° from c, 77° apart. In between, the strongest absorption falls back to 0.20 per μm, at 5.40 eV.", "Up to 11 eV, the mean ε₂, smoothed, has peaks of 0.52 at 6.3 eV and 0.34 at 6.9 eV.", "A weaker band lies below the main absorption, and the onset at 1 per μm may be either's.", "The remaining notes are on the crystal's structure and ground state.", "One compound that might be among its lowest competing phases, Fe₇S₈ (from the Materials Project, space group P3_121, with 45 atoms in its primitive cell), went uncalculated, so the energy above the hull may be too low."]}, "run_times": {"this_property": ["HSE06 single point with band energies (50 atoms, 18 k-points, bands at 6 k-points, spin-polarised): 97 s on 16 vCPUs (AMD EPYC).", "r²SCAN+U+rVV10 single point with independent-particle optics, 2 runs (50 atoms, 96 k-points, spin-polarised): 2.1 min (1 k-point for the optics, 82 empty bands) and 60 min (121 empty bands) on 16 vCPUs (AMD EPYC).", "Together these used 17 vCPU-hours."]}}